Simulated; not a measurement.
{"formula": "V(SH)S", "space_group": "P2_1/m", "property": "electric field gradients and quadrupole couplings", "method": {"name": "r²SCAN+rVV10", "program": "dft", "known_error": "In our tests on 74 crystals, none a known magnet or with a U, 83 quadrupole couplings lay typically 10% from the measured ones, but small ones can be far off, and in four salts with nearly degenerate d orbitals Fe's Mössbauer splittings were mostly 1.6 to 3 times too large."}, "notes": ["The gradients are for atoms at rest. Vzz is the tensor's principal value of largest size. A coupling is the size of eQVzz/h, for the isotope's tabulated quadrupole moment Q (Stone, IAEA, INDC(NDS)-0833, 2021). A site's number counts its element's sites in the structure's order.", "The gradients are those of the magnetic state, whose order, uneven filling of the orbitals or slight distortion can give a site a gradient or an asymmetry that the structure's symmetry forbids. Where it makes a site's atoms differ, the largest is given. An NQR line leaves out the hyperfine field of that order, which would split it.", "Our tests had no ²H.", "The remaining notes are on the crystal's structure and ground state.", "Without a U, the gap in r²SCAN+rVV10 of a compound with moments on an open d shell can be several times too narrow.", "r²SCAN+rVV10 can choose the wrong magnetic order, or give one to a crystal that really has none."], "structure": {"cell": {"a": 5.965, "b": 3.564, "c": 6.568, "beta": 106.8}, "sites": [["V", "2e", 0.2061, 0.25, 0.005], ["H", "2e", 0.7241, 0.25, 0.3976], ["S", "2e", 0.6429, 0.25, 0.1808], ["S", "2e", 0.8408, 0.25, 0.765]], "relaxed_in": "r²SCAN+rVV10", "starting_structure": "a calculated one from the Alexandria database"}, "values": {"sites": {"V": {"Vzz_1e21_V_per_m2": 3.02, "asymmetry": 0.25, "Vzz_axis": "towards a neighbouring S", "isotope": "51V", "quadrupole_coupling_size_MHz": 3.8, "highest_NQR_line_MHz": 0.808}, "H": {"Vzz_1e21_V_per_m2": 1.78, "asymmetry": 0.01, "isotope": "2H", "quadrupole_coupling_size_MHz": 0.123, "highest_NQR_line_MHz": 0.093}, "S1": {"Vzz_1e21_V_per_m2": 12.1, "asymmetry": 0.15, "isotope": "33S", "quadrupole_coupling_size_MHz": 20.3, "highest_NQR_line_MHz": 10.2}, "S2": {"Vzz_1e21_V_per_m2": -2.48, "asymmetry": 0.16, "isotope": "33S", "quadrupole_coupling_size_MHz": 4.16, "highest_NQR_line_MHz": 2.09}}}, "ground_state": {"method": "r²SCAN+rVV10", "program": "dft", "energy_above_hull_meV_per_atom": 19, "magnetic_order": "antiferromagnetic", "kind_of_order_is_decided_in_this_method": false}, "notes_on_the_results": {"notes": ["By Löwdin's projections, V's d orbitals hold 3.70 electrons, and dxy + dx²−y² − (dxz + dyz)/2 − dz² is +0.22, with z along the axis of Vzz. These counts move charge from anions to cations, so they compare only between sites with like neighbours, and to about 0.03 electron. A positive imbalance makes Vzz more positive, but uneven p orbitals, which aren't counted, often outweigh it."]}, "run_times": {"this_property": ["r²SCAN+rVV10 single point with electric field gradients (16 atoms, 160 k-points, spin-polarised): 10 s on 16 vCPUs (AMD EPYC).", "r²SCAN+rVV10 single point (16 atoms, 160 k-points, spin-polarised): 17 s on 16 vCPUs (AMD EPYC).", "Together these used 7.2 vCPU-minutes."]}}